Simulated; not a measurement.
{"formula": "Zr3GeO", "space_group": "Cmcm", "property": "orbital make-up of the electronic states", "method": {"name": "r²SCAN, with Löwdin's projections of the states", "program": "our DFT code", "known_error": "In our tests on 61 crystals, our DFT code and VASP agreed within 0.05 eV on a centre and 1 point on a share nine times in ten, but another choice of orbitals often changes a share by 10 to 60% of itself, and typically moves a centre by 0.1 eV, or by 0.3 for an early metal's d and 0.7 for a metal's p."}, "notes": ["Our DFT code projects the states on free atoms' orbitals, made orthogonal by Löwdin's method, and our own script averages over energy, so counts and shares are approximate.", "A shell's centre is the mean energy of the middle 80% of its filled states, over all its element's atoms, and its marks are the means around their 10% and 90% points. Its count includes its share of the bonds, so a formally empty shell has one too.", "What a shell has below the lowest energy that is counted, as in the 2s bands of N, O and F, is left out, so its count can be short.", "Energies are from the Fermi level, and states are counted down to −12 eV, or −17 for Ge 4s. A shell may have gaps between its marks, so its centre is a mean and needn't be a level. Weight in a distant band can pull a mark far out, and the centre too.", "Densities of states are of both spins, and are converged to about 5%, except beside narrow peaks and in dips. Those at the Fermi level are averaged over about 0.1 eV, so beside a steep edge they take in its tail.", "The rest of the states lies in shells that aren't named, such as most elements' outer s, or in no orbital, as between the atoms. Most metals' empty p shells aren't projected on, so their neighbours' counts and shares take in part of that weight."], "structure": {"cell": {"a": 3.544, "b": 11.077, "c": 8.553}, "sites": [["Zr", "4c", 0, 0.0577, 0.25], ["Zr", "8f", 0, 0.3637, 0.0536], ["Ge", "4c", 0, 0.7462, 0.25], ["O", "4a", 0, 0, 0]], "relaxed_in": "r²SCAN", "starting_structure": "a calculated one from the Open Quantum Materials Database"}, "values": {"filled_shells": {"Zr 4d": {"electrons_per_atom": 3.0, "centre_eV": -2.3, "lower_mark_eV": -7.0, "upper_mark_eV": -0.5}, "Ge 4s": {"electrons_per_atom": 1.3, "centre_eV": -9.27, "lower_mark_eV": -9.9, "upper_mark_eV": -7.0}, "Ge 4p": {"electrons_per_atom": 3.0, "centre_eV": -3.14, "lower_mark_eV": -4.3, "upper_mark_eV": -1.4}, "O 2p": {"electrons_per_atom": 4.8, "centre_eV": -7.04, "lower_mark_eV": -7.6, "upper_mark_eV": -5.8}}, "states_at_the_fermi_level_per_eV_per_atom": 0.35, "mean_states_per_eV_per_atom_in_ranges_from_the_fermi_level": {"−1.5 to 0 eV": 0.6, "−0.3 to 0 eV": 0.35, "0 to 0.3 eV": 0.38, "0 to 1.5 eV": 0.52}, "shares_at_the_fermi_level_percent": {"Zr 4d": 86, "Ge 4p": 4, "O 2p": 3, "the rest": 6}, "states_at_the_fermi_level_per_eV_per_atom_of_its_element": {"Zr 4d": 0.5, "Ge 4s": 0.006, "Ge 4p": 0.066, "O 2p": 0.061}}, "ground_state": {"method": "r²SCAN", "program": "our DFT code", "energy_above_hull_meV_per_atom": 27, "magnetic_order": "none"}, "notes_on_the_results": {"notes": ["Within 1.5 eV of the Fermi level the density of states, per eV and atom and averaged over about 0.1 eV, is highest (0.78) at −1.30 eV. It stays above half of that from −1.98 to −0.43 eV. Within 1.5 eV of the Fermi level it is lowest (0.35) at −0.30 eV."]}, "run_times": {"this_property": ["Our DFT code, r²SCAN single point with density of states (10 atoms, 484 k-points, 2,888-point k-mesh for the density of states): 29 s on 16 vCPUs (AMD EPYC)."]}}